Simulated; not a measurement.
{"subject": "Diffusion of one Cu adatom on Zn(0001)", "series": ["Adatoms on Zn(0001), in which the adatom changes", "Cu adatoms on metals' close-packed faces, in which the substrate's metal changes"], "substrate": "The cell has Zn₆₄ and one adatom, in 10.38 × 10.38 Å at 60°, and is 22.8 Å high. It was cut from the hcp crystal (a = 2.594 Å in r²SCAN+rVV10, and r²SCAN+rVV10's c/a of 1.881), with close-packed rows along x, and its lowest 32 atoms are held. The clean slab was relaxed in each semilocal method, also from one random shake, which found nothing lower by over 0.02 eV. No other reconstruction was tried, whatever the real face does.", "method": {"r²SCAN+rVV10": "Plane-wave PAW in the DFT code, with a cutoff of 450 eV (the middle of a smooth one), 3 × 3 k-points centred on Γ, Gaussian smearing of 0.15 eV extrapolated to zero, and a dipole correction. Sites and saddles were run without spin, unless a test of each found a lower magnetic state. Each site and saddle is converged to 0.03 eV/Å on DFT's own forces, and each saddle's DFT curvature along its path is negative or nearly zero, unless a doubt says otherwise. Forces had an SCF tolerance of 1e-6 eV an atom, which is looser than the default. Each energy had the default, and the program's search for lower electronic states.", "PBEsol": "Converged in the same way at its own lattice constant (+0.1%), with a cutoff of 420 eV. r²SCAN+rVV10's points didn't give its barriers, so it had a search of its own, from those paths.", "RPBE": "Converged in the same way at its own lattice constant (+3.2%), with a cutoff of 420 eV. r²SCAN+rVV10's points didn't give its barriers, so it had a search of its own, from those paths.", "search": "The learned potential PET-MAD-S v1.6.0, corrected to this case's 28 r²SCAN+rVV10 points, proposed the structures. From 6 unlike places it found 3 sites and traced 2 paths between sites, and 6 exchanges with one surface atom, of which DFT followed the lowest if it came within about 0.6 eV of the hops. Every energy here is DFT's, but which sites a saddle joins, and the stability of each point in other directions, rest on that corrected potential.", "left_out": "The energies have no zero-point or thermal part, and no spin–orbit coupling. The cell is neutral, and the surface has no defects but those named."}, "known_errors": ["Against 87 measured barriers on flat faces, mostly of metals, r²SCAN+rVV10's median error is 26% (0.08 eV), more often too high than too low, which misses our mark of 20%. Between cases that share an adatom or a substrate and differ by over 0.1 eV, it has the right order in 169 of 186 pairs, with a mean error of 47% of the mean difference. The measurements have errors too, and those of different laboratories sometimes differ severalfold. On the 67 that all three have, the median errors are 25% in r²SCAN+rVV10, 26% in PBEsol and 19% in RPBE.", "Against 26 measured adsorption energies of metal atoms, nearly all on metals, r²SCAN+rVV10's median error is 26% (0.53 eV; always guessing the measured median gives 15%), and it binds too strongly in 21. That misses our mark of 10%.", "A harder search from other starts, begun on another potential, was made for 24 random cases of this sort. It changed none of 31 barriers by over 0.03 eV, and 2 more had a value in only one of the searches. Rearranged structures are only met by chance, and it met one over 0.1 eV below the usual search's lowest in 1 of those cases. In one its lowest site was 1.6 eV (20%) higher.", "In 15 random cases on flat metals, two more layers with a finer k-mesh and more vacuum changed barriers by a mean of 0.01 eV (2% of their mean size) and at most 0.03 eV, and adsorption energies by a mean of 0.04 eV (1% or less of their mean size) and at most 0.14 eV. In 1 case the larger cell gave no barrier. In one more the two cells' lowest sites were unlike structures, 2.8 eV apart.", "In 11 random cases on flat metals, a wider cell changed barriers by a mean of 0.01 eV (3% of their mean size) and at most 0.07 eV, and adsorption energies by a mean of 0.04 eV (1% of their mean size) and at most 0.11 eV. In one more the two cells' lowest sites were unlike structures, 1.1 eV apart."], "meanings": "An adsorption energy is from the clean slab and the free atom, and is negative where the atom binds. A barrier for hopping is the highest saddle on the lowest route that was found from the adatom's lowest site to a copy of it, less that site's energy. A structure counts as rearranged, and not as a site, if an atom of the slab has left its place, or if the adatom lies over 2 Å below where it would touch the slab from above (by covalent radii). In an exchange the adatom takes a surface atom's place, and that atom becomes the adatom. Its barrier also counts from the lowest site.", "doubts": ["Some of these results are doubtful; see the notes after them."], "energies_eV": {"barrier for hopping, in the easiest direction": {"r²SCAN+rVV10": 0.024, "PBEsol": 0.032, "RPBE": 0.059}, "barrier for exchange with a surface atom": {"r²SCAN+rVV10": 0.456, "PBEsol": 0.429, "RPBE": 0.323}, "adsorption energy": {"r²SCAN+rVV10": -2.235, "PBEsol": -2.3, "RPBE": -1.655}, "energy after an exchange, from the adatom's lowest site": {"r²SCAN+rVV10": -0.938}}, "agreement_between_methods": ["The barrier for hopping spans 0.035 eV among these 3 methods, or 91% of their mean size.", "The adsorption energy spans 0.645 eV among these 3 methods, or 31% of their mean size.", "Of the easiest hop and exchange, the easiest hop is lower in r²SCAN+rVV10, PBEsol and RPBE.", "They agree on the sign of each energy that more than one of them gives."], "rates_per_second": {"about": "At 25, 100, 250 and 400 °C, for crossing one copy of that saddle from the site that its barrier counts from, by transition-state theory with no tunnelling or recrossing. Every method takes r²SCAN+rVV10's prefactors, which treat the adatom alone, on a held slab, as a quantum harmonic oscillator. The prefactors haven't been checked against measurements, and an error of 0.1 eV in a barrier changes a rate 49-fold at 25 °C and 5.6-fold at 400 °C.", "hopping, in the easiest direction": {"prefactor": "2.2e12, 2.2e12, 2.2e12, 2.2e12 (from vibrations of 2.7, 2.7 and 5.0 THz at the site, and 3.2 and 5.0 THz across the saddle)", "note": "The barrier is under 3 kT from 25 °C in r²SCAN+rVV10, PBEsol and RPBE. The motion is then no longer by separate hops, and the rate is only a scale.", "r²SCAN+rVV10": "8.7e11, 1.1e12, 1.3e12, 1.5e12", "PBEsol": "6.4e11, 8.2e11, 1.1e12, 1.3e12", "RPBE": "2.2e11, 3.5e11, 6.0e11, 8.0e11", "fastest_over_slowest": "3.9, 3, 2.2, 1.8"}, "exchange with a surface atom": {"prefactor": "2.2e12, 2.2e12, 2.2e12, 2.2e12 (assumed to be that for hopping in the easiest direction, so these rates may be tenfold off or more)", "r²SCAN+rVV10": "4.4e4, 1.5e6, 9.0e7, 8.5e8", "PBEsol": "1.2e5, 3.6e6, 1.6e8, 1.4e9", "RPBE": "7.7e6, 9.6e7, 1.7e9, 8.5e9", "fastest_over_slowest": "1.8e2, 63, 19, 9.9"}}, "routes_in_r²SCAN+rVV10": {"barrier for hopping, in the easiest direction": "Routes of this height span the whole plane. On the corrected potential one of them has 4 moves, of 0.8, 0.8, 0.8 and 0.8 Å, and advances by (-1.3, 2.2) Å.", "barrier for exchange with a surface atom": "On the corrected potential the Zn atom that is pushed out ends 2.4 Å from where the adatom was."}, "sites_and_saddles_in_r²SCAN+rVV10": {"lowest site": {"place": "an fcc hollow (above no atom of the second layer)", "nearest_neighbours_A": "3 Zn at 2.39", "height_over_the_clean_slab's_outermost_atom_A": 1.92, "most_displaced_atom_of_the_slab": "Zn, by 0.14 Å", "adatom's_Bader_charge_e": -0.16, "adatom's_Hirshfeld_moment_muB": 0.0, "change_in_the_work_function_eV": -0.06, "atoms_around_the_adatom_A": "Cu 0.00 0.00 0.00; Zn 1.35 0.78 -1.82; Zn 0.00 -1.56 -1.82; Zn -1.35 0.78 -1.82; Zn 2.61 -1.51 -1.89; Zn 0.00 3.01 -1.89; Zn -2.61 -1.51 -1.89"}, "saddle of the hop": {"energy_over_the_lowest_site_eV": 0.024, "place": "0.4 Å from an hcp hollow (above an atom of the second layer)", "nearest_neighbours_A": "2 Zn at 2.35, 1 Zn at 2.46", "height_over_the_clean_slab's_outermost_atom_A": 1.76, "most_displaced_atom_of_the_slab": "Zn, by 0.19 Å", "adatom's_Bader_charge_e": -0.14, "adatom's_Hirshfeld_moment_muB": 0.0, "change_in_the_work_function_eV": -0.1, "adatom's_rough_share_of_the_motion_along_the_path": 0.67, "atoms_around_the_adatom_A": "Cu 0.00 0.00 0.00; Zn 1.05 -1.01 -1.84; Zn -0.35 1.42 -1.85; Zn -1.64 -0.95 -1.57; Zn 2.25 1.30 -1.61; Zn -0.32 -3.20 -1.74; Zn -2.93 1.32 -1.74; Zn -0.33 -0.19 -4.06; Zn 3.60 -0.93 -1.76; Zn 0.99 3.59 -1.76"}, "saddle of the exchange": {"energy_over_the_lowest_site_eV": 0.456, "nearest_neighbours_A": "1 Zn at 2.24, 1 Zn at 2.32, 1 Zn at 2.39", "height_over_the_clean_slab's_outermost_atom_A": 1.38, "most_displaced_atom_of_the_slab": "Zn, by 1.79 Å, with its neighbours 1 Cu at 2.24, 1 Zn at 2.45, 1 Zn at 2.50 Å", "adatom's_Bader_charge_e": -0.13, "adatom's_Hirshfeld_moment_muB": 0.0, "change_in_the_work_function_eV": 0.17, "adatom's_rough_share_of_the_motion_along_the_path": 0.43, "atoms_around_the_adatom_A": "Cu 0.00 0.00 0.00; Zn 0.30 -2.22 0.10; Zn -1.16 1.13 -1.66; Zn 1.51 1.08 -1.49; Zn -2.16 -1.19 -1.06; Zn 2.62 -1.22 -1.14; Zn 0.21 3.32 -1.40; Zn -1.09 -0.49 -3.75; Zn -1.11 -3.53 -1.51; Zn 1.49 -0.49 -3.70; Zn -3.69 0.98 -1.41; Zn 1.53 -3.54 -1.55"}, "end of the exchange": {"energy_over_the_lowest_site_eV": -0.938, "nearest_neighbours_A": "1 Zn at 2.46, 2 Zn at 2.55, 2 Zn at 2.57, 1 Zn at 2.60, 2 Zn at 2.62, 2 Zn at 2.68", "height_over_the_clean_slab's_outermost_atom_A": -0.16, "most_displaced_atom_of_the_slab": "Zn, by 2.30 Å, with its neighbours 1 Cu at 2.46, 2 Zn at 2.81 Å", "place": "in the place of the atom that it pushed out", "adatom's_Bader_charge_e": -0.25, "adatom's_Hirshfeld_moment_muB": 0.0, "change_in_the_work_function_eV": 0.19, "atoms_around_the_adatom_A": "Cu 0.00 0.00 0.00; Zn 0.00 -0.90 2.29; Zn 1.28 2.19 0.17; Zn -1.28 2.19 0.18; Zn 2.57 -0.03 0.17; Zn -2.57 -0.03 0.17; Zn 0.00 -1.54 -2.10; Zn 1.30 -2.27 0.21; Zn -1.30 -2.27 0.21; Zn -1.30 0.71 -2.24; Zn 1.30 0.71 -2.24; Zn 0.00 2.96 -2.28; Zn 2.59 -1.53 -2.30; Zn -2.59 -1.53 -2.30"}, "other site 1": {"energy_over_the_lowest_site_eV": 0.018, "place": "a bridge", "nearest_neighbours_A": "2 Zn at 2.33, 1 Zn at 2.62, 1 Zn at 2.63", "height_over_the_clean_slab's_outermost_atom_A": 1.68, "most_displaced_atom_of_the_slab": "Zn, by 0.27 Å", "adatom's_Bader_charge_e": -0.14, "adatom's_Hirshfeld_moment_muB": 0.0, "change_in_the_work_function_eV": -0.11, "atoms_around_the_adatom_A": "Cu 0.00 0.00 0.00; Zn 0.74 -1.23 -1.83; Zn -0.70 1.26 -1.83; Zn -1.89 -1.09 -1.44; Zn 1.92 1.11 -1.41; Zn -0.64 -3.39 -1.67; Zn -3.25 1.14 -1.67; Zn 3.29 -1.12 -1.67; Zn 0.68 3.41 -1.67; Zn -0.64 -0.37 -4.00"}, "other site 2": {"energy_over_the_lowest_site_eV": 0.014, "place": "an hcp hollow (above an atom of the second layer)", "nearest_neighbours_A": "3 Zn at 2.39", "height_over_the_clean_slab's_outermost_atom_A": 1.82, "most_displaced_atom_of_the_slab": "Zn, by 0.16 Å", "adatom's_Bader_charge_e": -0.14, "adatom's_Hirshfeld_moment_muB": 0.0, "change_in_the_work_function_eV": -0.09, "atoms_around_the_adatom_A": "Cu 0.00 0.00 0.00; Zn -1.37 -0.78 -1.80; Zn 1.36 -0.78 -1.80; Zn 0.00 1.58 -1.79; Zn 0.00 -3.00 -1.78; Zn 2.60 1.51 -1.78; Zn -2.60 1.51 -1.78; Zn 0.00 0.00 -4.09"}}, "in_the_other_searches": {"PBEsol": {"lowest site": {"place": "an fcc hollow (above no atom of the second layer)", "nearest_neighbours_A": "3 Zn at 2.40", "size_of_the_adatom's_moment_muB": 0.0}, "saddle of the easiest hop": {"place": "0.3 Å from a bridge", "nearest_neighbours_A": "2 Zn at 2.35, 1 Zn at 2.49", "size_of_the_adatom's_moment_muB": 0.0}}, "RPBE": {"lowest site": {"place": "an hcp hollow (above an atom of the second layer)", "nearest_neighbours_A": "2 Zn at 2.50, 1 Zn at 2.51", "size_of_the_adatom's_moment_muB": 0.0}, "saddle of the easiest hop": {"place": "a bridge", "nearest_neighbours_A": "2 Zn at 2.44, 1 Zn at 2.71, 1 Zn at 2.80", "size_of_the_adatom's_moment_muB": 0.0}}}, "clean_surface": {"work_function_eV": {"r²SCAN+rVV10": 3.97, "PBEsol": 3.94, "RPBE": 3.68}, "top_layer's_d_band_centre_from_the_Fermi_level_eV": {"r²SCAN+rVV10": {"Zn": -7.55}}}, "free_atom": {"moment_muB": {"r²SCAN+rVV10": 1.0, "PBEsol": 1.0, "RPBE": 1.0}}, "notes_on_the_results": {"doubts": ["The separate search in RPBE gave a lower barrier for exchange with a surface atom. Its saddle isn't quite r²SCAN+rVV10's, so the difference may be a missed path's, and not the functional's."]}, "run_times": ["r²SCAN+rVV10 relaxation of a bulk metal in the DFT code (2 atoms): 10 s on 8 vCPUs (AMD EPYC).", "r²SCAN+rVV10 relaxation of a clean slab (64 atoms): 138 s on 16 vCPUs (AMD EPYC).", "search for sites and paths on the learned potential PET-MAD-S v1.6.0 (65 atoms): 309 s on 8 vCPUs (AMD EPYC).", "r²SCAN+rVV10 single points that steer the search in the DFT code, 5 runs (65 atoms): 19 to 123 s each on 16 vCPUs (AMD EPYC, AMD EPYC 9755).", "search for sites and paths on the learned potential PET-MAD-S v1.6.0, corrected to the DFT points so far, 11 runs (65 atoms): 236 to 574 s each on 8 vCPUs (AMD EPYC, Intel Xeon).", "r²SCAN+rVV10 points that settle a minimum, and its search for lower states, in the DFT code, 4 runs (65 atoms): 181 to 385 s each on 16 vCPUs (AMD EPYC, Intel Xeon).", "r²SCAN+rVV10 points that settle a saddle, and its search for lower states, in the DFT code, 4 runs (65 atoms): 238 to 420 s each on 16 vCPUs (AMD EPYC, Intel Xeon).", "r²SCAN+rVV10 single point of a clean slab, with the search for lower states, in the DFT code (64 atoms): 156 s on 16 vCPUs (AMD EPYC).", "r²SCAN+rVV10 states of a free atom in the DFT code (1 atoms): 31 s on 8 vCPUs (AMD EPYC).", "r²SCAN+rVV10 single points for the adatom's vibrations in the DFT code, 2 runs (65 atoms): 248 to 249 s each on 16 vCPUs (AMD EPYC 9755).", "PBEsol relaxation of a bulk metal in the DFT code (2 atoms): 8 s on 8 vCPUs (AMD EPYC).", "PBEsol relaxation of a clean slab, 2 runs (64 atoms): 14 to 156 s each on 16 vCPUs (AMD EPYC).", "PBEsol single point of a clean slab, with the search for lower states, in the DFT code (64 atoms): 84 s on 16 vCPUs (AMD EPYC).", "PBEsol states of a free atom in the DFT code (1 atoms): 11 s on 8 vCPUs (AMD EPYC).", "PBEsol points that settle a saddle, and its search for lower states, in the DFT code, 3 runs (65 atoms): 158 to 251 s each on 16 vCPUs (AMD EPYC).", "PBEsol points that settle a minimum, and its search for lower states, in the DFT code, 4 runs (65 atoms): 105 to 278 s each on 16 vCPUs (AMD EPYC, Intel Xeon).", "PBEsol single points that steer the search in the DFT code (65 atoms): 102 s on 16 vCPUs (AMD EPYC).", "RPBE relaxation of a bulk metal in the DFT code (2 atoms): 8 s on 8 vCPUs (AMD EPYC).", "RPBE relaxation of a clean slab, 2 runs (64 atoms): 20 to 102 s each on 16 vCPUs (AMD EPYC, Intel Xeon).", "RPBE single point of a clean slab, with the search for lower states, in the DFT code (64 atoms): 134 s on 16 vCPUs (Intel Xeon).", "RPBE states of a free atom in the DFT code (1 atoms): 11 s on 8 vCPUs (AMD EPYC).", "RPBE points that settle a saddle, and its search for lower states, in the DFT code, 3 runs (65 atoms): 112 to 485 s each on 16 vCPUs (Intel Xeon).", "RPBE points that settle a minimum, and its search for lower states, in the DFT code, 4 runs (65 atoms): 145 to 464 s each on 16 vCPUs (AMD EPYC, Intel Xeon).", "RPBE single points that steer the search in the DFT code, 3 runs (65 atoms): 50 to 96 s each on 16 vCPUs (AMD EPYC 9755, Intel Xeon, Intel Xeon 6975P-C)."]}